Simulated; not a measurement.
{"formula": "Mg3IrPd2In3", "space_group": "P-62m", "property": "Mössbauer parameters", "of": {"nucleus": "193Ir"}, "method": {"name": "r²SCAN", "program": "dft", "known_error": "These runs use's own PAW data, which differ from the ground state's."}, "notes": ["Spin–orbit coupling is left out, which can move the gradients at and beside Ir and In. In our tests it moved some heavy elements' by next to nothing, and Bi's in Bi₂Se₃ by over half."], "values": {"sites": {"Ir": {"isomer_shift_mm_per_s": -0.52, "quadrupole_splitting_mm_per_s": 2.25, "Vzz_1e21_V_per_m2": 14.6, "asymmetry": 0, "Vzz_axis": "along c"}}}, "structure": {"cell": {"a": 7.658, "c": 3.276}, "sites": [["Mg", "3f", 0.383, 0, 0], ["Ir", "1a", 0, 0, 0], ["Pd", "2d", "1/3", "2/3", 0.5], ["In", "3g", 0.7147, 0, 0.5]], "relaxed_in": "r²SCAN", "starting_structure": "a calculated one from the Alexandria database"}, "ground_state": {"method": "r²SCAN", "program": "dft", "energy_above_hull_meV_per_atom": 57, "magnetic_order": "none"}, "notes_on_the_results": {"notes": ["The parameters are for atoms at rest. Velocities are for the γ ray of 73 keV. The splitting has the sign of eQVzz, for the ground level's tabulated quadrupole moment Q of +751 mb (Stone, IAEA, INDC(NDS)-0833, 2021).", "By Löwdin's projections in the DFT code, Ir's d orbitals hold 8.34 electrons, and dxy + dx²−y² − (dxz + dyz)/2 − dz² is +0.19, with z along the axis of Vzz. These counts move charge from anions to cations, so they compare only between sites with like neighbours, and to about 0.03 electron. A positive imbalance makes Vzz more positive, but uneven p orbitals, which aren't counted, often outweigh it.", "The isomer shift is against Ir metal, from the density at the nucleus by a straight line that is fitted to the measured shifts of 7 sites. So few sites make the known error itself unsure, and five of them are complex ions, which we calculated in salts of our own choice."]}, "run_times": {"this_property": ["r²SCAN single point with electric field gradients (9 atoms, 3,025 k-points): 41 s on 4 vCPUs (Intel Xeon).", "r²SCAN single point with electric field gradients on a coarser k-mesh as a check (9 atoms, 1,539 k-points): 56 s on 4 vCPUs (Intel Xeon).", "r²SCAN single point (9 atoms, 735 k-points): 25 s on 4 vCPUs (AMD EPYC).", "Together these used 8.1 vCPU-minutes."]}}